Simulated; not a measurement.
{"formula": "Sr2NiZnN", "space_group": "P4/mmm", "property": "magnetic ground state among collinear orders", "method": {"name": "r²SCAN", "program": "dft", "known_error": "On metals of V to Ni other than oxides and halides in our tests, it told rightly whether a magnet has a net moment or is an antiferromagnet in 82 of 96, made strong magnets' net moments 14% too large on average, and gave moments to 13 of 22 that have no magnetic order. Its competing phases and elements may have used any of our builds. Put on one zero, their energies agreed within 0.13 meV per atom in nine of ten, but about one magnetic run in fifty ended in another state."}, "notes": ["The moments are spins alone, and a site's is that within a sphere whose radius is about 0.4 of its atom's shortest bond.", "Plain r²SCAN's moments in the antiferromagnetic metals that we tested were about right where the measured ones are large, but 1 to 2 μB too high where those are about 2 μB or less. Plain r²SCAN also gives moments, small or large, to many metals that have no magnetic order."], "caution": "Some of these results are doubtful; see the notes after them.", "values": {"magnetic_order": "antiferromagnetic", "kind_of_order_is_decided_in_this_method": false, "net_moment_μB_per_formula_unit": 0.0, "site_moments_μB": {"Ni": [0.55, -0.55], "N": [0.2, -0.2]}, "list_of_orders": [{"order": "the ground state's order (spins opposed in none of the Ni–Ni pairs at 3.59 Å and all at 5.42 Å)", "energy_meV_per_magnetic_atom": -3.7}, {"order": "spins opposed in none of the Ni–Ni pairs at 3.59 Å and half at 5.42 Å", "energy_meV_per_magnetic_atom": -0.8}, {"order": "parallel spins", "energy_meV_per_magnetic_atom": 0}, {"order": "spins opposed in half of the Ni–Ni pairs at 3.59 Å and none at 5.42 Å (0.3 μB on Ni)", "energy_meV_per_magnetic_atom": 11.5}]}, "structure": {"cell": {"a": 5.404, "c": 3.61}, "sites": [["Sr", "2e", 0, 0.5, 0.5], ["Ni", "1a", 0, 0, 0], ["Zn", "1c", 0.5, 0.5, 0], ["N", "1b", 0, 0, 0.5]], "relaxed_in": "r²SCAN", "starting_structure": "a calculated one from the Alexandria database"}, "ground_state": {"method": "r²SCAN", "program": "dft", "energy_above_hull_meV_per_atom": 128}, "notes_on_the_results": {"notes": ["By their coarse meshes of k-points, the list's energies can be several meV off.", "The magnetic order is undecided, since the lowest states are too close to rank with confidence. One of them has a net moment of 0.5 μB per formula unit, and the values are for another. Spins are parallel out to 3.61 Å, and opposed in all of the Ni–Ni pairs at 5.40 Å and in all at 6.50 Å. The spins form alternating (110) layers, 3.8 Å apart. The pairs that N bridges at over 140° are Ni–N–Ni at 3.61 Å (180°), all parallel.", "This is the lowest state found from nine collinear starts. The list's distances and energies, per Ni, are from rougher runs with fewer k-points, on the structure relaxed from parallel spins. With the two compared states relaxed and with the full k-points, this state lies 2.8 meV per Ni below parallel spins. The list leaves out further states, from +15.8 up."]}}